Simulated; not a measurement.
{"series": "Loss of Cl from MCl2I as a radical, in the gas", "what_changes": "the central atom, M", "about": "These values are gathered from the members' own records, and the series may have further members that aren't given here. A pair of members is compared in the methods that have both. The methods disagree on it if two put it in opposite orders, each by more than any stated margin, and it's otherwise too close to tell if one is within that margin. Signs are counted likewise. A percentage is null where the mean size is within the margin. Agreement between methods doesn't show that they're right.", "quantities": [{"quantity": "the reaction's enthalpy at 298 K, in kJ/mol", "methods_and_checks": ["Single points, in Gaussian bases, on PBE0-D3(BJ) structures, with shared vibrational and spin–orbit terms. CCSD(T) is in a triple-zeta basis, with MP2's correction to quadruple zeta. A member may never have been made. The check that follows covers only the members that are marked as within it. On 36 measured main-group bond enthalpies (nearly all to H, halogens or alkyls, and none of them to Ga or In), ωB97M-V is off by a mean of 10 kJ/mol (3.1%), and passes the marks that were set beforehand."], "members": [{"member": "BCl2I", "ωB97M-V": 496.6, "PBE0-D3(BJ)": 481.5, "r²SCAN-D4": 473.3, "ωB97M(2)": 491.0, "CCSD(T)": 479.9}, {"member": "GaCl2I", "ωB97M-V": 391.0, "PBE0-D3(BJ)": 385.8, "r²SCAN-D4": 387.0, "ωB97M(2)": 396.1, "CCSD(T)": 394.1}, {"member": "InCl2I", "ωB97M-V": 358.3, "PBE0-D3(BJ)": 348.1, "r²SCAN-D4": 349.0, "ωB97M(2)": 357.5, "CCSD(T)": 349.6}], "agreement": {"margin": 4.0, "all methods": {"on_each_member's_sign": {"agree": 3, "disagree": 0}, "on_each_pair's_order": {"agree": 3, "disagree": 0}}, "PBE0-D3(BJ) against ωB97M-V": {"on_each_member's_sign": {"agree": 3, "disagree": 0}, "on_each_pair's_order": {"agree": 3, "disagree": 0}, "mean_difference": -10.2, "mean_absolute_difference_as_percent_of_the_mean_size": 2.4, "mean_absolute_difference_in_changes_between_members_as_percent_of_their_mean_size": 7.2}, "r²SCAN-D4 against ωB97M-V": {"on_each_member's_sign": {"agree": 3, "disagree": 0}, "on_each_pair's_order": {"agree": 3, "disagree": 0}, "mean_difference": -12.2, "mean_absolute_difference_as_percent_of_the_mean_size": 2.9, "mean_absolute_difference_in_changes_between_members_as_percent_of_their_mean_size": 14.0}, "ωB97M(2) against ωB97M-V": {"on_each_member's_sign": {"agree": 3, "disagree": 0}, "on_each_pair's_order": {"agree": 3, "disagree": 0}, "mean_difference": -0.433, "mean_absolute_difference_as_percent_of_the_mean_size": 0.9, "mean_absolute_difference_in_changes_between_members_as_percent_of_their_mean_size": 7.7}, "CCSD(T) against ωB97M-V": {"on_each_member's_sign": {"agree": 3, "disagree": 0}, "on_each_pair's_order": {"agree": 3, "disagree": 0}, "mean_difference": -7.43, "mean_absolute_difference_as_percent_of_the_mean_size": 2.3, "mean_absolute_difference_in_changes_between_members_as_percent_of_their_mean_size": 14.3}}}, {"quantity": "the length of the bond that breaks, in Å", "methods_and_checks": ["Relaxed in PBE0-D3(BJ), in the DFT code. On 33 measured gas-phase bond lengths, PBE0-D3(BJ) is off by a mean of 0.009 Å (0.5%), and passes the marks that were set beforehand."], "members": [{"member": "BCl2I", "PBE0-D3(BJ)": 1.735}, {"member": "GaCl2I", "PBE0-D3(BJ)": 2.111}, {"member": "InCl2I", "PBE0-D3(BJ)": 2.304}]}]}